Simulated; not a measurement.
{"formula": "InTe", "space_group": "R-3m", "property": "infrared spectrum", "method": {"name": "r²SCAN+rVV10, from the harmonic vibrations at Γ and the Born charges, with the response to a field in r²SCAN", "program": "dft", "known_error": "In our tests of r²SCAN on 200 measured infrared and Raman lines of 41 crystals, half of the frequencies were within 1.6% and nine in ten within 7%, soft ones worst, but no intensity was compared with a measurement."}, "notes": ["By symmetry, the optical modes are 2A1g + 2Eg, seen in Raman spectra alone; and A2u + Eu, seen in infrared spectra alone.", "Only a few kinds of bond are examined in naming a mode's motion, so it may also stretch others.", "The lines are at their harmonic, transverse frequencies. Stability away from Γ wasn't calculated. Intensities are areas, averaged over directions and for a mole of the formula as it's written. A relative one has the largest as 100, and is null where symmetry forbids the line. Brackets give the direction of the field that is absorbed. Only the main shares of the kinetic energy are given.", "The values leave out spin–orbit coupling.", "The remaining notes are on the crystal's structure and ground state.", "Without spin–orbit coupling, a narrow gap in r²SCAN+rVV10 of a compound of Sb, Te, Hg or Tl can be too wide as well as too narrow."], "values": {"infrared_active_lines": 2, "strongest_line_cm-1": 143, "its_intensity_km_per_mol": 180, "total_intensity_km_per_mol": 197, "highest_polar_longitudinal_frequency_cm-1": 167, "lines": [{"frequency_cm-1": 35, "symmetry": "Eg", "relative_intensity": null, "raman_active": true, "kinetic_energy": "In 50%, Te 50%"}, {"frequency_cm-1": 90, "symmetry": "A1g", "relative_intensity": null, "raman_active": true, "kinetic_energy": "Te 86%"}, {"frequency_cm-1": 140, "symmetry": "Eg", "relative_intensity": null, "raman_active": true, "kinetic_energy": "Te 50%, In 50%", "motion": "stretches In–Te"}, {"frequency_cm-1": 143, "symmetry": "Eu (⊥ c)", "relative_intensity": 100, "raman_active": false, "kinetic_energy": "In 53%, Te 47%", "motion": "stretches In–Te"}, {"frequency_cm-1": 156, "symmetry": "A2u (∥ c)", "relative_intensity": 10, "raman_active": false, "kinetic_energy": "In 53%, Te 47%"}, {"frequency_cm-1": 206, "symmetry": "A1g", "relative_intensity": null, "raman_active": true, "kinetic_energy": "In 86%"}]}, "structure": {"cell": {"a": 4.317, "c": 26.71}, "sites": [["In", "6c", 0, 0, 0.052], ["Te", "6c", 0, 0, 0.2298]], "relaxed_in": "r²SCAN+rVV10", "starting_structure": "a calculated one from the Alexandria database"}, "ground_state": {"method": "r²SCAN+rVV10", "program": "dft", "energy_above_hull_meV_per_atom": 0, "magnetic_order": "none"}, "notes_on_the_results": {"notes": ["The Born charges, as means over directions and each element's atoms, are 1.92 for In and −1.92 for Te. A line's dipole needn't follow from the mean Born charges, since their principal values run from 1.04 to 2.36 for In and from −2.36 to −1.04 for Te."]}, "run_times": {"this_property": ["r²SCAN+rVV10 finite-difference Γ-point phonons with their ground state (4 atoms, 338 k-points): 17 s on 16 vCPUs (AMD EPYC).", "r²SCAN DFPT permittivity and Born charges with their ground state (4 atoms, 338 k-points, further k-points of its own for the field's response): 43 s on 16 vCPUs (AMD EPYC).", "Together these used 16 vCPU-minutes."]}}